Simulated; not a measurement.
{"formula": "K4Pa3NbO12", "space_group": "Im-3m", "property": "Bader charges", "method": {"name": "r²SCAN, with Bader's analysis of the density", "program": "our DFT code", "known_error": "In our tests on over 100 crystals, our DFT code's and VASP's mean charges of an element differed by 0.01 e in the median, and by about 0.3 e at most, in perchlorates, where our DFT code's match a calculation with all the electrons."}, "notes": ["A Bader charge is not an oxidation state: in a salt it's usually smaller, and in an alloy it also counts how the atoms share the space.", "Our own script averages the atoms' charges, and gives any maximum of the density on a bond between two like atoms of a non-metal or metalloid to those atoms.", "The values leave out spin–orbit coupling.", "The remaining notes are on the crystal's structure and ground state.", "Few compounds of Pa have been made, so a missing competing phase is likelier than usual.", "Where empty 5f levels set the gap, that in r²SCAN can be far narrower than a hybrid functional's, and we haven't tested it against measurement.", "With spin–orbit coupling a gap in r²SCAN is usually too narrow, so it needn't be nearer the real one than the gap without."], "values": {"mean_charges_e": {"K": 0.85, "Pa": 2.96, "Nb": 2.88, "O": -1.26}, "mean_basin_volumes_Å3": {"K": 18.1, "Pa": 15.5, "Nb": 9.3, "O": 15.3}}, "structure": {"cell": {"a": 8.538}, "sites": [["K", "8c", 0.25, 0.25, 0.25], ["Pa", "6b", 0, 0.5, 0.5], ["Nb", "2a", 0, 0, 0], ["O", "12d", 0.25, 0, 0.5], ["O", "12e", 0.2378, 0, 0]], "relaxed_in": "r²SCAN", "starting_structure": "a calculated one from the Alexandria database"}, "ground_state": {"method": "r²SCAN", "program": "our DFT code", "energy_above_hull_meV_per_atom": 26, "magnetic_order": "none"}, "run_times": {"this_property": ["Our DFT code, r²SCAN single point with Bader charges (20 atoms, 5×5×5 k-mesh): 38 s on 4 vCPUs (Intel Xeon)."]}}